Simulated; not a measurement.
{"formula": "ThPa2O7", "space_group": "R-3m", "property": "relaxed structure and formation energy", "method": {"name": "r²SCAN", "program": "dft", "known_error": "On compounds of Pa to Cm in our tests, with or without rVV10, it missed over 50 measured formation enthalpies by 0.07 to 0.08 eV per atom and 147 volumes by 2.2% on average. Its competing phases and elements may have used any of our builds. Put on one zero, their energies agreed within 0.13 meV per atom in nine of ten, but about one magnetic run in fifty ended in another state."}, "notes": ["A learned potential took the relaxation's first steps, and DFT finished it. No distortion of lower symmetry was looked for, except any that an order of spins or orbitals brings, so the crystal may be unstable against one.", "The values with spin–orbit coupling rest on a further run, with no atom moved. All the others leave it out. With Pa to Cm we haven't tested the coupling's effect on the formation energy against measurement, and it can differ much between functionals and between programs.", "The hull is built from a list of measured and predicted phases of these elements, in the same method. Most of those were relaxed by a learned potential and then loosely by DFT, which in a few left the potential's cell as it was.", "In our tests the cohesive energies of Th to Cm missed by up to 1 eV per atom.", "A label such as O1 counts that element's sites, in the structure's order.", "The formation energy is relative to fcc Th, tetragonal Pa and O₂ molecules.", "Our list of phases has no other structure of this formula, so none was compared.", "Few compounds of Pa have been made, so a missing competing phase is likelier than usual.", "Thorium and protactinium have no stable isotopes, so this crystal is radioactive.", "Where empty 5f levels set the gap, that in r²SCAN can be far narrower than a hybrid functional's, and we haven't tested it against measurement.", "With spin–orbit coupling a gap in r²SCAN is usually too narrow, so it needn't be nearer the real one than the gap without."], "values": {"formation_energy_eV_per_atom": -3.944, "energy_above_hull_meV_per_atom": 8, "cohesive_energy_eV_per_atom": 7.8, "band_gap_eV": 3.34, "gap_is_direct": false, "least_direct_gap_eV": 3.44, "density_g_per_cm3": 9.62, "volume_Å3_per_atom": 13.91, "magnetic_order": "none", "formation_energy_with_spin_orbit_eV_per_atom": -3.96, "band_gap_with_spin_orbit_eV": 3.14, "least_direct_gap_with_spin_orbit_eV": 3.25, "dimensions_of_bonding": 3, "is_polar": false, "nearest_neighbours_Å": {"Pa–O": 2.09, "Th–O": 2.4}, "neighbours": {"Th": "8 O at 2.40 Å [ThO₈ cube]", "Pa": "8 O at 2.09 to 2.39 Å [PaO₈ cube]", "O1": "2 Pa at 2.09 Å (180° apart)", "O2": "3 Pa at 2.39 Å and 1 Th at 2.40 Å", "O3": "3 Pa at 2.28 Å", "O4": "1 Pa at 2.37 Å and 3 Th at 2.40 Å"}, "shortest_distances_of_other_pairs_Å": {"Th–Th": 3.89, "Pa–Pa": 3.89, "Th–Pa": 3.93}, "lowest_mixture_of_other_formulas": [{"formula": "Pa2O5", "space_group": "R-3m", "share_of_atoms": 0.7, "formation_energy_eV_per_atom": -3.848, "structure_is_from": "our own calculations"}, {"formula": "ThO2", "space_group": "Fm-3m", "share_of_atoms": 0.3, "formation_energy_eV_per_atom": -4.194, "structure_is_from": "the Materials Project"}], "energy_above_that_mixture_meV_per_atom": 8}, "structure": {"cell": {"a": 3.891, "c": 31.831}, "sites": [["Th", "3a", 0, 0, 0], ["Pa", "6c", 0, 0, 0.4345], ["O", "3b", 0, 0, 0.5], ["O", "6c", 0, 0, 0.0754], ["O", "6c", 0, 0, 0.2207], ["O", "6c", 0, 0, 0.3599]], "relaxed_in": "r²SCAN", "before_relaxation": {"source": "a calculated one from the Alexandria database", "space_group": "R-3m", "cell": {"a": 3.907, "c": 31.972}, "sites": [["Th", "3a", 0, 0, 0], ["Pa", "6c", 0, 0, 0.4343], ["O", "3b", 0, 0, 0.5], ["O", "6c", 0, 0, 0.0752], ["O", "6c", 0, 0, 0.2208], ["O", "6c", 0, 0, 0.3598]]}}, "notes_on_the_results": {"notes": ["Through its 8 O, Th shares edges with 6 Th and 6 Pa. Through its 8 O, Pa shares edges with 3 Th and 6 Pa, and a corner with 1 Pa.", "No moments survive from a start with parallel spins.", "The band gap is indirect, from a point near k = (0.31, 0, 1) to the zone-boundary point k = (0, 0.5, 1). The least direct gap lies at the zone-boundary point k = (0, 0.5, 1). Here k is in the reciprocal axes of the conventional cell."]}, "run_times": {"relaxation_and_ground_state": ["The learned potential PET-MAD, first guess at the structure, which DFT may not use (10 atoms): 10 s on 4 vCPUs (Intel Xeon).", "r²SCAN single point, 3 runs (10 atoms): from 8 s (64 k-points) to 16 s (100 k-points, spin-polarised) on 4 vCPUs, summing to 34 s.", "r²SCAN relaxation (10 atoms, 100 k-points, 7 steps): 14 s on 4 vCPUs (AMD EPYC).", "r²SCAN single point with band energies, 2 runs (10 atoms, 100 k-points): 10 s (bands at 26 k-points) and 12 s (bands at 61 k-points) on 4 vCPUs.", "r²SCAN+SOC single point with band energies (10 atoms, 64 k-points, bands at 10 k-points): 12 s on 4 vCPUs (AMD EPYC).", "r²SCAN+SOC single point with band energies (10 atoms, 64 k-points, with a search for the band edges over many further k-points): 6 s on 16 vCPUs (AMD EPYC).", "Together these used 7.7 vCPU-minutes."]}}